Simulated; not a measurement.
{"formula": "Ca3Ga3TaSi2O14", "space_group": "P321", "property": "relaxed structure and ground state", "method": {"name": "revPBE+D3", "program": "dft", "in_general": "The crystal is relaxed with density functional theory in a plane-wave PAW code, using revPBE+D3, with spin. That is revPBE, a GGA functional, with the D3(BJ) correction for dispersion forces. DFT starts from a learned potential's guess (PET-MAD or PET-OMat) where that lies near the starting structure, and from the starting structure too where the guess goes far. A few collinear magnetic orders are tried wherever a moment survives, and the relaxation keeps the starting symmetry unless such an order lowers it. All this is at 0 K, for perfectly ordered crystals, without zero-point energy, spin–orbit coupling or a Hubbard U."}, "structure": {"cell": {"a": 8.132, "c": 5.003}, "sites": [["Ca", "3e", 0.4244, 0, 0], ["Ga", "3f", 0.7457, 0, 0.5], ["Ta", "1a", 0, 0, 0], ["Si", "2d", "1/3", "2/3", 0.551], ["O", "2d", "1/3", "2/3", 0.2296], ["O", "6g", 0.0825, 0.2259, 0.2357], ["O", "6g", 0.1545, 0.6779, 0.6934]], "relaxed_in": "revPBE+D3", "starting_structure": "a measured one from the Crystallography Open Database", "before_relaxation": {"space_group": "P321", "cell": {"a": 8.108, "c": 4.985}, "sites": [["Ca", "3e", 0.4241, 0, 0], ["Ga", "3f", 0.7457, 0, 0.5], ["Ta", "1a", 0, 0, 0], ["Si", "2d", "1/3", "2/3", 0.5502], ["O", "2d", "1/3", "2/3", 0.2305], ["O", "6g", 0.0849, 0.225, 0.2367], ["O", "6g", 0.1572, 0.6806, 0.6871]]}}, "values": {"volume_Å3_per_atom": 12.46, "density_g_per_cm3": 4.58, "formation_energy_eV_per_atom": -2.634, "band_gap_eV": 4.1, "least_direct_gap_eV": 4.17, "magnetic_order": "none"}, "measured": ["Measured at an unlisted temperature: a = 8.108 Å and c = 4.985 Å (Zeitschrift für Kristallographie - New Crystal Structures 218, 389, 2003; COD 8100499). The relaxed volume is 1.0% larger. In the measured cell, the relaxed fractional coordinates put every atom within 0.04 Å of its measured place."], "notes_on_the_results": {"notes": ["Relaxed Ca₃Ga₃TaSi₂O₁₄: space group P321, 23 atoms in the primitive cell, 12.46 Å³ per atom, 4.58 g/cm³", "Neighbours: Ca has 8 O (4 at 2.35 to 2.36 and 4 at 2.68 to 2.88 Å). Ga has 4 O (2 at 1.85 and 2 at 1.87 Å) [GaO₄ tetrahedron, angles 102 to 128°]. Ta has 6 O at 2.00 Å [TaO₆ octahedron, angles 82 to 102°]. Si has 4 O (1 at 1.61 and 3 at 1.66 Å) [SiO₄ tetrahedron, angles 103 to 115°]. O1 has 1 Si at 1.61 Å and 3 Ca at 2.68 Å. O2 has 1 Ga at 1.85 Å, 1 Ta at 2.00 Å (Ga–O–Ta 115°) and 1 Ca at 2.35 Å. O3 has 1 Si at 1.66 Å, 1 Ga at 1.87 Å (Si–O–Ga 122°) and 2 Ca at 2.36 and 2.88 Å. The shortest Ga–Si distance is 3.09 Å, Ga–Ta 3.25 Å, Ca–Si 3.31 Å, Ca–Ta 3.45 Å, Ga–Ga 3.58 Å and Ca–Ga 3.62 Å.", "Formation energy: −2.634 eV per atom, from fcc Ca (space group Fm-3m), α-Ga (space group Cmce), bcc Ta (space group Im-3m), Si (space group Fd-3m) and O₂ molecules.", "Magnetism: no moments survive from a start with parallel spins.", "Band gap (revPBE+D3): 4.10 eV, indirect, from a point near k = (0, 0, 0.33) to Γ. The least direct gap is 4.17 eV, at Γ. Here k is in the reciprocal axes of the conventional cell."]}, "run_times": {"this_calculation": ["The learned potential PET-MAD, first guess at the structure, which DFT may not use (23 atoms): 10 s on 4 vCPUs (AMD EPYC).", "revPBE+D3 single point, 2 runs (23 atoms): 18 s (36 k-points, spin-polarised) and 38 s (180 k-points) on 4 vCPUs.", "revPBE+D3 relaxation (23 atoms, 36 k-points, 7 steps): 87 s on 4 vCPUs (Intel Xeon).", "revPBE+D3 single point with band energies (23 atoms, 36 k-points, bands at 58 k-points): 14 s on 16 vCPUs (AMD EPYC).", "revPBE+D3 single point with band energies (23 atoms, 36 k-points, bands at 36 k-points): 45 s on 4 vCPUs (Intel Xeon).", "s-dftd3, D3 dispersion energies at several volumes (23 atoms): 1 s on 4 vCPUs (AMD EPYC).", "Together these used 17 vCPU-minutes."]}}